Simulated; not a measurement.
{"molecule": "tBuBr", "what": "The cross section and rate for the ionisation of tert-butyl bromide by electrons, with its polarisability, in the gas", "formula": "C4H9Br", "smiles": "CC(C)(C)Br", "about": "Each species is calculated as one molecule in vacuum, in its lowest form found. Molecules are chosen to fill series, and some have never been made.", "series": ["The ions of tert-butyl halides, in the gas"], "method": {"structure": "The lowest form found of the neutral, a singlet, from starts that the learned potential OrbMol-v2 proposed. It was relaxed in ωB97X-D3(BJ), in PySCF.", "cross_section": "The binary-encounter-Bethe (BEB) model of Kim and Rudd (Phys. Rev. A 50, 3954), a formula with no fitted constant, on the binding and kinetic energies of Hartree–Fock orbitals from PySCF 2.15.1. Those are in def2-TZVP. The level with the largest share (94%) of the orbital that ωB97X-D3(BJ)'s ion lacks is moved to ωB97M-V's vertical ionisation energy, as is any that lies above that, and the others keep Hartree–Fock's energies, which are often too deep. The rates depend strongly on those levels, so they're rougher than the peak. It's the total over all the ions that a collision gives, but leaves out excitation followed by autoionisation. Orbitals of like energies are listed together. Atoms beyond Ne have that basis uncontracted, and SBKJC core potentials, after Huo and Kim (Chem. Phys. Lett. 319, 576). Ionisation from those cores is left out.", "on_G₀W₀'s_levels": "The same sum, on ωB97X-D3(BJ)'s orbitals in that basis, with their binding energies from PySCF's G₀W₀ (density-fitted, by analytic continuation), and with no level moved. Each estimates a band of the photoelectron spectrum, without spin–orbit coupling, though beyond about 20 eV a real band often breaks up into satellites. Levels that DFT puts deeper than 40 eV only keep DFT's energies, and are marked so. A level's make-up is Löwdin's, in the free atoms' orbitals.", "dipole_and_polarisability": "ωB97M-V without its VV10 term, in PySCF, with all electrons in x2c-TZVPPall and diffuse functions. The polarisability is the electronic part alone, from the dipole in small static fields."}, "checks_against_measurements": ["On 13 measured peak cross sections of main-group molecules (etchants, CO2 and halides of Si, Ga, Ge and Sn), BEB on Hartree–Fock's levels is off by a mean of 1.54 Å² (20.6%), and it misses the limits that were set beforehand (20% in values, 50% in their differences, and 85% of those with the right sign). Its mean signed error is -9.8%, and its largest is 3.71 Å². Its differences between related molecules are 38% off, and 10 of the 11 that are clearly not zero have the right sign. On those 13, BEB on G₀W₀'s levels is off by 22.7%, and misses the limits too. On 7 more (alcohols, oxides of nitrogen and C2H2), which are too few to judge, the two are off by 12.5% and 20.6%, or 16.1% and 19.5% with a rough value for SiMe4.", "The rates, and the cross sections away from the peak, aren't checked.", "On 240 measured photoelectron bands up to 20 eV, of 50 small closed-shell molecules with no metal (matched in order), G₀W₀ is off by a mean of 0.24 eV (1.6%) and at most 1.0 eV, which passes the limit of 3% that was set beforehand. On 58 measured first bands of closed shells, many with heavy atoms, G₀W₀ is off by a mean of 0.15 eV (1.3%) and at most 0.5 eV, which passes the limit of 3% that was set beforehand. Radicals' aren't checked.", "On 16 measured polarisabilities (of hydrides, halides, three metallocenes and OsO4), ωB97M-V is off by a mean of 0.31 Å³ (3.6%), which passes the limit of 6% that was set beforehand, as do its trends. Its mean signed error is -2.2%, and its largest is 0.93 Å³. Its differences between related molecules are 11% off, and 23 of the 23 that are clearly not zero have the right sign."], "vertical_ionisation_energy_eV": {"ωB97M-V": 9.86, "PBE0-D3(BJ)": 9.79, "r²SCAN-D4": 9.76, "B2GP-PLYP-D3(BJ)": 9.89, "CCSD(T)": 9.99}, "Hartree–Fock_orbitals_[binding_eV,kinetic_eV,electrons]": [[10.6, 20.4, 4, "moved to the ionisation energy"], [12.1, 26.3, 2], [13.5, 33.3, 4], [14.4, 28.6, 2], [15.2, 26.4, 4], [16.8, 26.4, 4], [17.1, 23.0, 2], [20.4, 34.4, 2], [25.8, 35.0, 4], [26.9, 19.3, 2], [30.8, 30.3, 2], [306.1, 435.9, 8]], "BEB_cross_section_Å²": {"10 eV": 0.0462, "12 eV": 0.759, "15 eV": 2.22, "20 eV": 5.52, "30 eV": 10.3, "50 eV": 14.1, "70 eV": 14.7, "100 eV": 14.2, "200 eV": 11.0, "500 eV": 6.34, "1000 eV": 3.82}, "its_peak": {"eV": 70, "Å²": 14.7}, "BEB_rate_coefficient_for_Maxwellian_electrons_m³_per_s": {"kT = 2 eV": {"value": 3.9e-16, "with_the_methods'_highest_and_lowest_ionisation_energies": [3.7e-16, 4.2e-16]}, "kT = 3 eV": {"value": 3.1e-15, "with_the_methods'_highest_and_lowest_ionisation_energies": [3e-15, 3.3e-15]}, "kT = 5 eV": {"value": 2e-14, "with_the_methods'_highest_and_lowest_ionisation_energies": [2e-14, 2.1e-14]}, "kT = 10 eV": {"value": 1e-13, "with_the_methods'_highest_and_lowest_ionisation_energies": [1e-13, 1e-13]}}, "on_G₀W₀'s_levels": {"G₀W₀_levels_[binding_eV,kinetic_eV,electrons,make-up]": [[10.1, 20.9, 4, "93% Br 4p"], [11.7, 27.2, 2, "45% Br 4p, 35% C 2p"], [12.6, 33.8, 4, "71% C 2p, 25% H 1s"], [13.6, 29.3, 2, "57% C 2p, 41% H 1s"], [14.3, 26.7, 4, "60% C 2p, 35% H 1s"], [15.6, 26.9, 4, "68% C 2p, 25% H 1s"], [16.0, 23.6, 2, "58% C 2p, 23% H 1s"], [18.4, 35.1, 2, "33% C 2p, 28% C 2s"], [22.8, 35.8, 4, "48% C 2s, 32% H 1s"], [23.5, 21.5, 2, "61% Br 4s"], [26.5, 29.1, 2, "53% C 2s, 20% Br 4s"], [280.1, 435.5, 8, "99% C 1s", "DFT's"]], "BEB_cross_section_Å²": {"12 eV": 0.642, "15 eV": 2.39, "20 eV": 6.12, "30 eV": 11.3, "50 eV": 15.3, "70 eV": 16.0, "100 eV": 15.3, "200 eV": 11.8, "500 eV": 6.78, "1000 eV": 4.07}, "its_peak": {"eV": 69, "Å²": 16.0}, "BEB_rate_coefficient_for_Maxwellian_electrons_m³_per_s": {"kT = 2 eV": 3.8e-16, "kT = 3 eV": 3.3e-15, "kT = 5 eV": 2.2e-14, "kT = 10 eV": 1.1e-13}, "agreement": "Its first level, at 10.12 eV, is 1% above ωB97M-V's vertical ionisation energy without its spin–orbit shift. Its peak is 8% above that on Hartree–Fock's levels, and its rate at kT = 3 eV is 4% above theirs."}, "in_ωB97M-V": {"dipole_moment_D": 2.25, "mean_polarisability_Å³": 11.1}, "atoms_in_ωB97X-D3(BJ)_Å": "C 0.000 0.000 0.000; C 1.484 0.353 -0.010; C 2.343 -0.850 -0.385; C 1.770 1.549 -0.913; Br 1.976 0.875 1.828; H -0.310 -0.297 -1.016; H -0.204 -0.837 0.684; H -0.610 0.861 0.311; H 3.414 -0.599 -0.350; H 2.161 -1.695 0.296; H 2.094 -1.169 -1.411; H 1.176 2.424 -0.610; H 1.505 1.291 -1.952; H 2.834 1.822 -0.883", "run_times": ["ωB97X-D3(BJ) relaxations of a neutral species, with its vibrations, and its single points in four functionals and with spin–orbit coupling, and its ions at that structure, its Hartree–Fock orbitals and its dipole in small fields, in PySCF (14 atoms): 475 s on 4 vCPUs (AMD EPYC).", "ωB97X-D3(BJ) single points of a neutral and its cation, with the neutral's Hartree–Fock orbitals and G0W0 levels, in PySCF (14 atoms): 73 s on 4 vCPUs (AMD EPYC)."]}